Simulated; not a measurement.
{"formula": "KSr3Cu4Cl12", "space_group": "R32", "property": "orbital make-up of the electronic states", "method": {"name": "r²SCAN+U+rVV10 (U = 3 eV on Cu), with Löwdin's projections of the states", "program": "our DFT code", "known_error": "In our tests on eleven compounds of Cr to Ni, VASP's U, which acts on other orbitals than our DFT code's, gave the d states 1 to 9 points more of the valence edge, in one made the lowest empty state another band's, and moved the d states' centre up by up to 0.4 eV and the anion's p down by up to 0.6 in the five where those were compared, while another choice of orbitals often changes a share by 10 to 60% of itself."}, "notes": ["Our DFT code projects the states on free atoms' orbitals, made orthogonal by Löwdin's method, and our own script averages over energy, so counts and shares are approximate.", "A shell's centre is the mean energy of the middle 80% of its filled states, over all its element's atoms, and its marks are the means around their 10% and 90% points. Its count includes its share of the bonds, so a formally empty shell has one too.", "Energies are from the Fermi level, and states are counted down to −12 eV, or −17 for K 3p and Cl 3p. A shell may have gaps between its marks, so its centre is a mean and needn't be a level. Weight in a distant band can pull a mark far out, and the centre too.", "The U lowers the filled states of the shell that it acts on and raises the empty ones, so these figures depend on its size.", "Densities of states are of both spins, and are converged to about 5%, except beside narrow peaks and in dips. Those at the Fermi level are averaged over about 0.1 eV, so beside a steep edge they take in its tail.", "The empty d shell of K isn't projected on, though those of Ca, Sr and Ba are. So the other atoms' figures take in part of that weight, and can read up to about a fifth higher than they would beside one of those three.", "The rest of the states lies in shells that aren't named, such as most elements' outer s, or in no orbital, as between the atoms. Most metals' empty p shells aren't projected on, so their neighbours' counts and shares take in part of that weight.", "The empty d shell of Sr is projected on for the shares, and not for the counts.", "The d shell of Sr is wide enough to take in part of the neighbours' states, so its weight at the Fermi level can be too high.", "The remaining notes are on the crystal's structure and ground state.", "r²SCAN+U+rVV10 can choose the wrong magnetic order, or give one to a crystal that really has none."], "caution": "The crystal's structure or ground state is in some doubt; see the notes after the results.", "values": {"filled_shells": {"K 3p": {"electrons_per_atom": 6.0, "centre_eV": -12.7, "lower_mark_eV": -12.7, "upper_mark_eV": -12.7}, "Cu 3d": {"electrons_per_atom": 9.7, "centre_eV": -1.99, "lower_mark_eV": -3.9, "upper_mark_eV": -0.7}, "Cl 3p": {"electrons_per_atom": 5.7, "centre_eV": -2.86, "lower_mark_eV": -4.3, "upper_mark_eV": -1.2}}, "states_at_the_fermi_level_per_eV_per_atom": 0.65, "mean_states_per_eV_per_atom_in_ranges_from_the_fermi_level": {"−1.5 to 0 eV": 0.94, "−0.3 to 0 eV": 0.34, "0 to 0.3 eV": 0.17, "0 to 1.5 eV": 0.033}, "shares_at_the_fermi_level_percent": {"Cu 3d": 63, "Cl 3p": 32, "Sr 4d": 1, "the rest": 4}, "states_at_the_fermi_level_per_eV_per_atom_of_its_element": {"Sr 4d": 0.052, "Cu 3d": 2.06, "Cl 3p": 0.34}}, "structure": {"cell": {"a": 14.281, "c": 10.32}, "sites": [["K", "3a", 0, 0, 0], ["Sr", "9d", 0.5489, 0, 0], ["Cu", "3b", 0, 0, 0.5], ["Cu", "9e", 0.4365, 0, 0.5], ["Cl", "9e", 0.5959, 0, 0.5], ["Cl", "9e", 0.8457, 0, 0.5], ["Cl", "18f", 0.0305, 0.1969, 0.179]], "relaxed_in": "r²SCAN+U+rVV10 (U = 3 eV on Cu)", "starting_structure": "a calculated one from the Alexandria database"}, "ground_state": {"method": "r²SCAN+U+rVV10", "program": "our DFT code", "energy_above_hull_meV_per_atom": 131, "magnetic_order": "ferromagnetic", "kind_of_order_is_decided_in_this_method": false}, "notes_on_the_results": {"notes": ["Within 1.5 eV of the Fermi level the density of states, per eV and atom and averaged over about 0.1 eV, is highest (2.65) at −1.05 eV. It stays above half of that from −1.48 to −0.93 eV. Within 1.5 eV of the Fermi level it is lowest (0.000) at the upper end of that range.", "The remaining notes are on the crystal's structure and ground state.", "The magnetic order is undecided, since the lowest states are too close to rank with confidence.", "The electrons with a U may settle in several states, and this is the lowest that a search found in this cell.", "The ground state's Fermi level lies less than 0.1 eV below a gap of about 3.5 eV, with 1 hole between them for every 20 atoms. A functional without exact exchange, or a high symmetry, can spread out a carrier that the real crystal traps.", "The crystal comes out as a metal with its U, which suits insulators: a U favours moments, and an order of charges or orbitals that would open a gap can be missed."]}, "run_times": {"this_property": ["Our DFT code, r²SCAN+U+rVV10 single point with density of states, 2 runs (20 atoms, 5×5×5 k-mesh, 9×9×9 k-mesh for the density of states, spin-polarised): 2.4 min each on 16 vCPUs (AMD EPYC).", "Of these, the runs added for the analysis of the shells (methods run: r²SCAN+U+rVV10) used 39 vCPU-minutes.", "Of these, the runs added for the analysis of the Fermi level (methods run: r²SCAN+U+rVV10) used 39 vCPU-minutes.", "A calculation may also rest on runs that weren't added for it."]}}